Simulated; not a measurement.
{"formula": "TmCoGe2", "space_group": "Cmcm", "property": "relaxed structure and formation energy", "method": {"name": "r²SCAN", "program": "our DFT code", "known_error": "On compounds of trivalent lanthanides with 4f in the core in our tests, it missed measured volumes by 1.5% and five formation enthalpies by 0.1 eV per atom on average. Its competing phases and elements may have used one too. Put on one zero, their energies agreed within 0.13 meV per atom in nine of ten, but about one magnetic run in fifty ended in another state."}, "notes": ["A learned potential took the relaxation's first steps, and DFT finished it. No distortion of lower symmetry was looked for, except any that an order of spins or orbitals brings, so the crystal may be unstable against one.", "The hull is built from a list of measured and predicted phases of these elements, in the same method. Most of those were relaxed by a learned potential and then loosely by DFT, which in a few left the potential's cell as it was.", "The states at the Fermi level are averaged over about 0.1 eV.", "A label such as Ge1 counts that element's sites, in the structure's order.", "The formation energy is relative to hcp Tm (taken without spin, though weak 5d moments would lower it by about 25 meV per atom), ferromagnetic fcc Co (lower in r²SCAN than its usual form) and diamond Ge.", "A real form can lie above another if it is made at high pressure or temperature. DFT can also misrank two forms, as r²SCAN puts rutile above anatase, and hcp Co above bcc.", "Tm is calculated as trivalent, with its 4f electrons held in the core, so their moment and levels are left out. Its PAW file is pslibrary's, regenerated with an added f projector that was set by agreement with VASP.", "Holding 4f in the core leaves false steps in formation energy from one lanthanide to the next. The energy above the hull mostly cancels these steps. r²SCAN puts the magnetic metals Cr, Fe and Co too low in energy beside many of their compounds, so one that has been made can seem unstable, most of all where that element is among its competing phases. In our tests, the formation energies of CoSb, Co₂P, Zr₂Co, HfCo₂, FeGe, FeSi and Cr₃Si lay about 0.1 to 0.2 eV per atom above measured ones, but those of Pt's alloys with Cr or Fe (CrPt₃, FePt, FePt₃ and Fe₃Pt) lay about as far below. A frozen 4f shell overstates the lanthanides' contraction. In our r²SCAN tests against measured cells, insulators' volumes were typically 2% too large with Pr or Nd and 1 to 2% too small with Dy to Tm, against 0.5% too large with Y, La or Lu."], "values": {"formation_energy_eV_per_atom": -0.578, "energy_above_hull_meV_per_atom": 34, "band_gap_eV": 0.0, "states_at_fermi_level_per_eV_per_atom": 0.41, "unenhanced_sommerfeld_coefficient_mJ_per_K2_per_mol_of_atoms": 0.96, "density_g_per_cm3": 9.09, "volume_Å3_per_atom": 17.03, "magnetic_order_without_4f_moments": "none", "dimensions_of_bonding": 3, "is_polar": false, "nearest_neighbours_Å": {"Co–Ge": 2.22, "Tm–Ge": 3.05}, "neighbours": {"Tm": "10 Ge at 3.05 to 3.27 Å and 4 Co at 3.09 Å", "Co": "5 Ge (1 at 2.22, 2 at 2.34 and 2 at 2.35 Å) and 4 Tm at 3.09 Å", "Ge1": "1 Co at 2.22 Å, 2 Ge at 2.51 Å and 6 Tm (4 at 3.08 and 2 at 3.27 Å)", "Ge2": "4 Co (2 at 2.34 and 2 at 2.35 Å), 4 Ge at 2.88 Å and 4 Tm (2 at 3.05 and 2 at 3.07 Å)"}, "shortest_distances_of_other_pairs_Å": {"Co–Co": 3.7}, "lowest_mixture_of_other_formulas": [{"formula": "Tm5Co4Ge10", "space_group": "P4/mbm", "share_of_atoms": 0.792, "formation_energy_eV_per_atom": -0.63, "structure_is_from": "the Materials Project"}, {"formula": "TmCo2Ge2", "space_group": "I4/mmm", "share_of_atoms": 0.208, "formation_energy_eV_per_atom": -0.544, "structure_is_from": "the Materials Project"}], "energy_above_that_mixture_meV_per_atom": 34}, "structure": {"cell": {"a": 4.06, "b": 16.468, "c": 4.076}, "sites": [["Tm", "4c", 0, 0.111, 0.25], ["Co", "4c", 0, 0.3206, 0.25], ["Ge", "4c", 0, 0.4557, 0.25], ["Ge", "4c", 0, 0.7493, 0.25]], "relaxed_in": "r²SCAN", "before_relaxation": {"source": "a calculated one from the Materials Project", "space_group": "Cmcm", "cell": {"a": 4.063, "b": 16.491, "c": 4.069}, "sites": [["Tm", "4c", 0, 0.1108, 0.25], ["Co", "4c", 0, 0.3204, 0.25], ["Ge", "4c", 0, 0.4553, 0.25], ["Ge", "4c", 0, 0.7492, 0.25]]}}, "notes_on_the_results": {"notes": ["Another structure of this formula, one from Alexandria in space group Immm, lies 25 meV per atom below the crystal. That structure has a formation energy of −0.603 eV per atom and 16.8 Å³ per atom, and is listed with 16 atoms in its primitive cell. On its own mesh of k-points, that structure's gap is zero in r²SCAN.", "The relaxed crystal is itself among the listed phases, one from the Materials Project, and the Materials Project or the COD lists a sample in its space group.", "No lower state came from starting with parallel or opposed spins."]}, "run_times": {"relaxation_and_ground_state": ["The learned potential PET-OMat, first guess at the structure, which DFT may not use (8 atoms): 8 s on 4 vCPUs (AMD EPYC).", "Our DFT code, r²SCAN single point, 8 runs (8 atoms): from 9 s (280 k-points, light settings) to 25 s (280 k-points, spin-polarised, light settings) on 4 vCPUs (AMD EPYC), summing to 2.1 min.", "Our DFT code, r²SCAN single point, 4 runs (16 atoms, spin-polarised, light settings): from 16 s (140 k-points) to 42 s (144 k-points) on 16 vCPUs (AMD EPYC), summing to 95 s.", "Our DFT code, r²SCAN relaxation, 2 runs (8 atoms): 11 s (270 k-points, 6 steps) and 21 s (630 k-points, 5 steps) on 16 vCPUs (AMD EPYC).", "Our DFT code, r²SCAN single point with band energies (8 atoms, 320 k-points, bands at 292 k-points): 9 s on 16 vCPUs (AMD EPYC).", "Together these used 45 vCPU-minutes."]}}